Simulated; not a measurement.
{"title": "HF turning OH into H₂O, with NH₃ as the proton's relay, on hydroxylated monoclinic ZrO₂(-111), with 4.5 bridging OH per nm²", "sort": "an anion's removal by an acid", "process": "chemical etching, by neutral molecules or atoms in a vacuum, with no ions, light or solvent", "equation": "*Zr + *OH + HF(g) + NH₃(g) → *Zr–F + H₂O(g) + NH₃(g)", "notation": "A star marks an atom that is bound to the rest of the solid, a dot a dangling bond, and (g) one molecule or atom in the gas.", "surface": "hydroxylated monoclinic ZrO₂(-111), with 4.5 bridging OH per nm².", "molecules": ["HF, hydrogen fluoride", "NH₃, ammonia"], "series": [{"series": "A molecule parts over two of the surface's atoms (the etchant: HF; the surface: hydroxylated monoclinic ZrO₂(-111), with 4.5 bridging OH per nm²; the atoms to which its halves are drawn: Zr and OH)", "what_changes": "the proton's relay", "here": "NH₃"}, {"series": "A molecule parts over two of the surface's atoms (the etchant: HF; the proton's relay: NH₃; the atoms to which its halves are drawn: a cation and OH)", "what_changes": "the surface and its site", "here": "hydroxylated monoclinic ZrO₂(-111), with 4.5 bridging OH per nm²; Zr and OH"}], "method": {"slab": "The slab was cut from the bulk crystal, with 3 trilayers, of which the lowest is held. Water was split on it, at places that were sought with the learned potential PET-MAD and ranked in r²SCAN+rVV10. Its back has the same ending, which is held too. For this record DFT relaxed all but the 45 held atoms of the slab's 126 (Zr₃₆H₁₂O₇₈), in a periodic cell of 11.97 by 12.18 Å at 114° (1.33 nm²) that is 27.5 Å high.", "dft": "Plane-wave PAW DFT, with a cutoff of 570 eV (around which the plane waves fade out), the Γ point alone, Gaussian smearing of 0.01 eV and a dipole correction. Each gas is one molecule in a box, at the same cutoff. Structures were converged on r²SCAN+rVV10's own forces, to 0.03 eV/Å unless a doubt says otherwise, by our optimiser, in which a learned potential only chooses the next point. Each energy is then a single point with a search for lower electronic states, magnetic ones included. The values in HSE06-D3(BJ), rev-vdW-DF2, RPBE and ωB97M-V are such single points on r²SCAN+rVV10's structures, and not those methods' own minima or saddles. RPBE has no dispersion term, so can put a state that dispersion binds, as it does a large adsorbed molecule, far too high.", "search": "Paths were searched with the potential PET-MAD (PET-MAD-S 1.6, learned from r²SCAN without spin), with D3(BJ) added. From 7 choices of reacting atoms it relaxed 179 poses with the bonds half made, tried to climb from 26 of them to saddles, and drove the bonds from 16 other starts, and found 12 paths, repeats included. The choices were of these sorts: over two bonded atoms; over two atoms that aren't bonded. One of the lowest paths was then tried in DFT. A lower path, or another reaction altogether, may exist. Any barrier between the gas and the path's start wasn't searched for in DFT. Beside those counts, a second search from 40 new starts, with another learned potential, offered DFT two further paths. The lowest product was also sought by a second search, from new starts.", "zero_point_terms": "They are harmonic, from the vibrations of 10 atoms at and around the reacting bonds, with all the others held."}, "known_errors": ["This sort of step hasn't been checked against measurements. Where 17 saddles from the same search were set against experiments, mostly for small molecules on silicon and metals, r²SCAN+rVV10's energy from the gas was off by 0.38 eV on average (70% of their mean size), and too low in 16.", "In a random 44 steps with a whole barrier, a harder search from another seed moved that by a mean 0.04 eV (3%), and lowered no highest saddle by over 0.05 eV, but in two it found only a barrier 0.3 or 0.5 eV (5 or 48%) higher. Of eight with a partial or stray path, it lowered one by 1.05 eV (75% of those barriers' mean). Of 11 with no barrier, it gave a saddle in one. ", "Energies are electronic ones, extrapolated to no smearing, with no zero-point, thermal or entropy terms and no spin–orbit coupling. They hold for this slab and coverage, and the slab's size wasn't varied for this case."], "reacting_bonds": {"mechanism_searched": "The molecule's F goes to Zr. Its H goes to OH, which leaves as H₂O. The proton goes by way of NH₃, which takes it and gives up one of its own.", "site_and_mechanism": "over two bonded atoms", "bonds_to_form": ["Zr97–F127", "N129–H128", "O119–H130"], "bonds_to_break": ["F127–H128", "N129–H130"], "bonds_free_to_break_or_stay": ["O119–Zr97", "O119–Zr103"]}, "outcome": "No barrier was found along this path. DFT followed it downhill to the reacted state. It starts 0.99 eV below the reactants apart, with the gas's nearest atom 2.4 Å from one of the surface's. The gas can also stay whole, as the adsorbed complex, and the barrier from that is unknown. The step's largest rise is from the path's end to the products apart.", "values": [{"quantity": "barrier from the path's start to its end", "definition": "No saddle was found, in r²SCAN+rVV10. The other methods didn't test that.", "eV": {"r²SCAN+rVV10": 0.0}}, {"quantity": "largest rise", "definition": "Each method's own largest rise from one state to a later one, between the reactants and the products, among the states that it calculated. In r²SCAN+rVV10 it's from the path's end to the products apart.", "eV": {"r²SCAN+rVV10": 1.88, "HSE06-D3(BJ)": 1.8, "rev-vdW-DF2": 1.68, "RPBE": 0.88, "ωB97M-V": 1.77}, "agreement": "The slab's 4 methods with dispersion span 0.20 eV, or 11% of r²SCAN+rVV10's value.", "zero_point_term_to_add_eV": {"r²SCAN+rVV10": -0.19}}, {"quantity": "adsorption energy", "definition": "The energy of the adsorbed complex less that of the reactants apart. It's negative where the gas binds, before it reacts. Only places near the reacting sites were searched.", "eV": {"HSE06-D3(BJ)": -1.98, "rev-vdW-DF2": -1.79, "RPBE": -1.09, "ωB97M-V": -1.85}, "zero_point_term_to_add_eV": {"r²SCAN+rVV10": 0.2}}, {"quantity": "reaction energy", "definition": "The energy of the products apart less that of the reactants apart. It's negative where the step releases energy. The surface after was relaxed from this path's end, and may not be in its lowest form.", "eV": {"r²SCAN+rVV10": -0.51, "HSE06-D3(BJ)": -0.53, "rev-vdW-DF2": -0.51, "RPBE": -0.7, "ωB97M-V": -0.47}, "agreement": "The slab's 4 methods with dispersion agree on the sign, and span 0.06 eV, or 12% of r²SCAN+rVV10's value. RPBE, without dispersion, has the same sign as r²SCAN+rVV10.", "zero_point_term_to_add_eV": {"r²SCAN+rVV10": -0.01}}, {"quantity": "reaction energy before anything leaves", "definition": "The energy of the path's end less that of the reactants apart.", "eV": {"r²SCAN+rVV10": -2.39, "HSE06-D3(BJ)": -2.33, "rev-vdW-DF2": -2.19, "RPBE": -1.58, "ωB97M-V": -2.24}, "agreement": "The slab's 4 methods with dispersion agree on the sign, and span 0.20 eV, or 8% of r²SCAN+rVV10's value. RPBE, without dispersion, has the same sign as r²SCAN+rVV10.", "zero_point_term_to_add_eV": {"r²SCAN+rVV10": 0.18}}, {"quantity": "desorption energy of what leaves", "definition": "The energy of the products apart less that of the path's end. It includes the surface's relaxation afterwards, and no barrier to it was searched for.", "eV": {"r²SCAN+rVV10": 1.88, "HSE06-D3(BJ)": 1.8, "rev-vdW-DF2": 1.68, "RPBE": 0.88, "ωB97M-V": 1.77}, "agreement": "The slab's 4 methods with dispersion agree on the sign, and span 0.20 eV, or 11% of r²SCAN+rVV10's value. RPBE, without dispersion, has the same sign as r²SCAN+rVV10.", "zero_point_term_to_add_eV": {"r²SCAN+rVV10": -0.19}}], "notes": ["A separate search over sites and conformers found no product of this equation alone that lies more than 0.05 eV below this path's."], "states": {"about": "All of these are r²SCAN+rVV10's, unless a key names another method. An atom's number is its place in the cell, and a bonded neighbour is any atom within about 1.3 times the sum of the covalent radii, which at a saddle can be a mere contact. Energies count from the surface before the step, with any arriving gas far away. Stiff vibrations are the harmonic ones above 1300 cm⁻¹, of the atoms around the reacting bonds alone. A slab's gap and edges are those of the whole thin slab at its k-points, surface states and underside included, so they aren't the material's own. Where a molecule has no bound empty level, its LUMO is a state of its box. The dipole is the whole cell's, and is positive where its positive end is on top.", "in_order": [{"state": "the surface before the step", "is": "a minimum", "lengths_Å": {"O119–Zr97": 2.19, "O119–Zr103": 2.36}, "stiff_vibrations_per_cm": [3775], "bonded_neighbours_Å": {"Zr97": "O110 2.08, O95 2.15, O89 2.16, O119 2.19, O107 2.20, O86 2.21, O77 2.27", "Zr103": "O82 2.07, O86 2.14, O107 2.17, O114 2.19, O117 2.22, O111 2.27, O119 2.36", "O119": "H125 0.96, Zr97 2.19, Zr103 2.36"}, "bader_charges_e": {"Zr97": 2.67, "Zr103": 2.7, "O119": -1.26}, "gap_eV": {"r²SCAN+rVV10": 4.43, "HSE06-D3(BJ)": 5.56}, "band_edges_from_the_vacuum_eV": {"r²SCAN+rVV10": {"highest_filled": -6.52, "lowest_empty": -2.09}, "HSE06-D3(BJ)": {"highest_filled": -7.22, "lowest_empty": -1.67}}, "dipole_e_Å": 0.0}, {"state": "the first arriving gas", "is": "a molecule of HF", "lengths_Å": {"F127–H128": 0.92}, "stiff_vibrations_per_cm": [4095], "bonded_neighbours_Å": {"F127": "H128 0.92", "H128": "F127 0.92"}, "bader_charges_e": {"F127": -0.72, "H128": 0.72}, "homo_lumo_gap_eV": {"r²SCAN+rVV10": 9.73, "HSE06-D3(BJ)": 10.74}}, {"state": "the second arriving gas", "is": "a molecule of NH₃", "lengths_Å": {"N129–H130": 1.01}, "stiff_vibrations_per_cm": [1670, 1671, 3475, 3592, 3594], "bonded_neighbours_Å": {"N129": "H132 1.01, H130 1.01, H131 1.01", "H130": "N129 1.01"}, "bader_charges_e": {"N129": -1.05, "H130": 0.35}, "homo_lumo_gap_eV": {"r²SCAN+rVV10": 6.23, "HSE06-D3(BJ)": 6.76}}, {"state": "the adsorbed complex", "is": "a minimum off the path, the lowest that was found with the gas whole, which may lie at another site", "lengths_Å": {"N129–H128": 2.68, "F127–H128": 1.0, "N129–H130": 1.03, "N129–Zr105": 2.37, "H128–O112": 1.42}, "stiff_vibrations_per_cm": [1634, 1676, 2490, 3147, 3487, 3574, 3773], "bonded_neighbours_Å": {"Zr105": "O84 2.05, O110 2.16, O85 2.17, O108 2.18, O115 2.25, O112 2.26, N129 2.37", "O112": "Zr91 2.15, Zr101 2.17, Zr105 2.26", "F127": "H128 1.00", "H128": "F127 1.00", "N129": "H131 1.01, H132 1.02, H130 1.03, Zr105 2.37", "H130": "N129 1.03"}, "bader_charges_e": {"Zr105": 2.69, "O112": -1.35, "F127": -0.79, "H128": 0.71, "N129": -1.2, "H130": 0.48, "sum over the atoms from the gas": -0.01}, "gap_eV": {"r²SCAN+rVV10": 4.39, "HSE06-D3(BJ)": 5.5}, "dipole_e_Å": -0.05, "other_bonds_since_the_reactants": "Zr105–N129 formed, and Zr105–O118 parted"}, {"state": "the path's start", "is": "no minimum, but the point from which DFT's free relaxation began, as the potential's search placed it", "energy_eV": -0.99, "lengths_Å": {"Zr97–F127": 4.09, "N129–H128": 1.59, "O119–H130": 2.52, "F127–H128": 0.99, "N129–H130": 1.01, "O119–Zr97": 2.23, "O119–Zr103": 2.35}}, {"state": "the path's end", "is": "a minimum", "energy_eV": -2.39, "lengths_Å": {"Zr97–F127": 2.03, "N129–H128": 1.02, "O119–H130": 1.05, "F127–H128": 1.85, "N129–H130": 1.54, "O119–Zr97": 4.08, "O119–Zr103": 2.25}, "stiff_vibrations_per_cm": [1624, 1657, 1683, 2277, 3361, 3538, 3605, 3810], "bonded_neighbours_Å": {"Zr97": "F127 2.03, O110 2.10, O89 2.11, O95 2.14, O86 2.21, O107 2.22, O77 2.32", "Zr103": "O82 2.05, O111 2.16, O86 2.19, O107 2.19, O114 2.22, O117 2.23, O119 2.25", "O119": "H125 0.96, H130 1.05, Zr103 2.25", "F127": "Zr97 2.03", "H128": "N129 1.02", "N129": "H131 1.01, H132 1.01, H128 1.02", "H130": "O119 1.05"}, "bader_charges_e": {"Zr97": 2.71, "Zr103": 2.71, "O119": -1.26, "F127": -0.78, "H128": 0.46, "N129": -1.12, "H130": 0.64}, "gap_eV": {"r²SCAN+rVV10": 4.39, "HSE06-D3(BJ)": 5.5}, "dipole_e_Å": 0.24}, {"state": "the surface after the step", "is": "a minimum", "lengths_Å": {"Zr97–F127": 1.98}, "bonded_neighbours_Å": {"Zr97": "F127 1.98, O110 2.10, O89 2.11, O95 2.13, O86 2.23, O107 2.24, O77 2.35", "Zr103": "O82 1.97, O107 2.12, O86 2.17, O111 2.19, O114 2.19, O117 2.20", "F127": "Zr97 1.98"}, "bader_charges_e": {"Zr97": 2.71, "Zr103": 2.67, "F127": -0.75}, "gap_eV": {"r²SCAN+rVV10": 4.37, "HSE06-D3(BJ)": 5.48}, "band_edges_from_the_vacuum_eV": {"r²SCAN+rVV10": {"highest_filled": -6.77, "lowest_empty": -2.4}, "HSE06-D3(BJ)": {"highest_filled": -7.47, "lowest_empty": -2.0}}, "dipole_e_Å": -0.23}, {"state": "the first leaving gas", "is": "a molecule of H₂O", "lengths_Å": {"O119–H130": 0.96}, "stiff_vibrations_per_cm": [1642, 3810, 3912], "bonded_neighbours_Å": {"O119": "H130 0.96, H125 0.96", "H130": "O119 0.96"}, "bader_charges_e": {"O119": -1.14, "H130": 0.57}, "homo_lumo_gap_eV": {"r²SCAN+rVV10": 7.22, "HSE06-D3(BJ)": 7.97}}, {"state": "the second leaving gas", "is": "a molecule of NH₃", "lengths_Å": {"N129–H128": 1.01}, "stiff_vibrations_per_cm": [1669, 1669, 3474, 3591, 3592], "bonded_neighbours_Å": {"H128": "N129 1.01", "N129": "H128 1.01, H132 1.01, H131 1.01"}, "bader_charges_e": {"H128": 0.35, "N129": -1.05}, "homo_lumo_gap_eV": {"r²SCAN+rVV10": 6.23, "HSE06-D3(BJ)": 6.76}}]}, "structures": {"about": "Positions in Å of the reacting groups and the atoms that hold them, with the vacuum along +z. The minima and saddles are r²SCAN+rVV10's. The slab is periodic in its plane, so two bonded atoms may be printed a cell apart.", "the path's start": "O77 7.31 2.00 12.12; O82 11.75 2.84 13.20; O86 9.00 3.66 13.41; O89 8.11 0.06 13.70; O95 6.61 3.89 14.30; Zr97 7.78 2.09 14.36; Zr103 10.63 3.55 14.78; O107 9.85 1.53 14.82; O110 5.84 1.50 14.84; O111 12.18 5.20 14.88; O114 9.66 5.48 15.11; O117 12.38 2.58 15.77; O119 8.69 3.18 16.07; H125 8.22 3.96 16.38; F127 7.75 0.59 18.16; H128 8.29 1.27 18.63; N129 9.18 2.41 19.29; H130 9.29 3.05 18.52; H131 8.77 2.92 20.07; H132 10.10 2.11 19.58", "the path's end": "O77 7.30 1.99 12.08; O82 11.78 2.81 13.18; O86 8.93 3.61 13.52; O89 8.11 0.05 13.67; O95 6.60 3.83 14.53; Zr97 7.69 1.99 14.37; Zr103 10.73 3.57 14.77; O107 9.80 1.59 14.95; O110 5.68 1.41 14.46; O111 12.16 5.18 14.81; O114 9.62 5.45 15.13; O117 12.45 2.50 15.72; O119 10.34 3.68 16.98; H125 9.68 4.36 17.16; F127 7.52 1.51 16.34; H128 8.98 1.19 17.44; N129 9.82 1.38 18.00; H130 10.13 2.80 17.50; H131 9.64 1.14 18.96; H132 10.57 0.80 17.65"}, "notes_on_the_results": {"doubts": ["Every OH bridges two Zr, whereas half of those on the like face of HfO₂ are terminal, so the two differ in their sites as well as their cation."]}, "run_times": ["search for the step's paths with the learned potential PET-MAD and D3(BJ) (132 atoms): 3,986 s on 16 vCPUs (AMD EPYC).", "starts for a second search with the learned potential PET-MAD and D3(BJ) (132 atoms): 733 s on 8 vCPUs (AMD EPYC).", "searches for saddles and their ends with a learned potential, and not DFT (132 atoms): 135 s on one shared H100.", "single points on a second search's paths with the learned potential PET-MAD and D3(BJ) (132 atoms): 287 s on 4 vCPUs (AMD EPYC).", "r²SCAN+rVV10 relaxation, with the learned potential PET-MAD choosing the steps, 13 runs (125 to 132 atoms): 42 to 196 s each on 16 vCPUs (AMD EPYC, Intel Xeon).", "r²SCAN+rVV10 single point, with a search for lower electronic states, 15 runs (125 to 132 atoms): 91 to 256 s each on 16 vCPUs (AMD EPYC, Intel Xeon, Intel Xeon 6975P-C).", "r²SCAN+rVV10 relaxation of a molecule in the DFT code, with the learned potential PET-MAD choosing the steps, 5 runs (2 to 4 atoms): 11 to 29 s each on 8 vCPUs (AMD EPYC, Intel Xeon).", "r²SCAN+rVV10 single point of a molecule in the DFT code, with a search for lower electronic states, 5 runs (2 to 4 atoms): 15 to 29 s each on 8 vCPUs (AMD EPYC, Intel Xeon).", "r²SCAN+rVV10 search for saddles and their ends in the DFT code, with the learned potential PET-MAD choosing the steps (132 atoms): 297 s on 16 vCPUs (AMD EPYC).", "search for the lowest product with the learned potential PET-MAD and D3(BJ), 2 runs (128 to 132 atoms): 270 to 280 s each on 16 vCPUs (AMD EPYC, Intel Xeon).", "first guesses at the step's saddles with the learned potential PET-MAD and D3(BJ) (128 atoms): 338 s on 16 vCPUs (Intel Xeon).", "relaxations with a learned potential, and not DFT (125 atoms): 16 s on one shared H100.", "checks of the proposed structures with the learned potential PET-MAD and D3(BJ) (128 atoms): 40 s on 8 vCPUs (AMD EPYC).", "relaxations with the learned potential PET-MAD and D3(BJ) (125 atoms): 86 s on 8 vCPUs (Intel Xeon).", "rev-vdW-DF2 single point of a molecule in the DFT code, with a search for lower electronic states, 4 runs (2 to 4 atoms): 9 to 15 s each on 8 vCPUs (AMD EPYC).", "RPBE single point of a molecule in the DFT code, with a search for lower electronic states, 4 runs (2 to 4 atoms): 6 to 13 s each on 8 vCPUs (AMD EPYC, Intel Xeon).", "HSE06-D3(BJ) single point of a molecule in the DFT code, with a search for lower electronic states, 4 runs (2 to 4 atoms): 10 to 13 s each on 8 vCPUs (AMD EPYC).", "ωB97M-V single point of a molecule in the DFT code, with a search for lower electronic states, 4 runs (2 to 4 atoms): 30 to 66 s each on 8 vCPUs (AMD EPYC, Intel Xeon).", "rev-vdW-DF2 single point, with a search for lower electronic states (126 atoms): 45 s on 16 vCPUs (AMD EPYC).", "RPBE single point, with a search for lower electronic states (126 atoms): 38 s on 16 vCPUs (AMD EPYC).", "HSE06-D3(BJ) single point, with a search for lower electronic states (126 atoms): 15 s on one H200.", "ωB97M-V single point, with a search for lower electronic states (126 atoms): 39 s on one H200.", "rev-vdW-DF2 single points on 3 structures in the DFT code, with a search for lower electronic states (132 atoms): 179 s on 16 vCPUs (AMD EPYC).", "RPBE single points on 3 structures in the DFT code, with a search for lower electronic states (132 atoms): 102 s on 16 vCPUs (AMD EPYC).", "HSE06-D3(BJ) single points on 3 structures in the DFT code, with a search for lower electronic states (132 atoms): 47 s on one H200.", "ωB97M-V single points on 3 structures in the DFT code, with a search for lower electronic states (132 atoms): 144 s on one H200.", "r²SCAN+rVV10 force constants by finite differences in the DFT code, 4 runs (125 to 132 atoms): 151 to 1,328 s each on 16 vCPUs (AMD EPYC, Intel Xeon).", "r²SCAN+rVV10 force constants by finite differences in the DFT code, 4 runs (2 to 4 atoms): 25 to 72 s each on 8 vCPUs (AMD EPYC, Intel Xeon)."]}